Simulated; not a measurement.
{"formula": "Na5CuO4", "space_group": "P4/nmm", "property": "spin–orbit splittings at the band edges", "method": {"name": "r²SCAN with spin–orbit coupling", "program": "dft", "known_error": "In our tests on 11 semiconductors with no atom heavier than tellurium, r²SCAN's split-off energies were typically 5% under the measured ones (in Carrier and Wei, arXiv:cond-mat/0403409), while its gaps are usually too narrow, and its spin splittings have had only one test against measurement (Sakano et al., arXiv:1205.3005)."}, "notes": ["The bands, and so the gap, were made self-consistent with spin–orbit coupling, with no atom moved.", "The crystal has an inversion, which with time reversal keeps every level twofold, so no band's spins are split.", "The remaining notes are on the crystal's structure and ground state.", "In our tests on oxides and fluorides of Cu or Ag that is beyond divalent, the gap in r²SCAN was typically 45 to 65% narrower than HSE06's, which may itself be too wide."], "caution": "The crystal's structure or ground state is in some doubt; see the notes after the results.", "values": {"r²SCAN_gap_without_the_coupling_eV": 0.86, "r²SCAN_gap_with_the_coupling_eV": 0.86, "valence_top_at": "Γ", "conduction_bottom_at": "Γ", "valence_spin_splitting_meV": 0, "valence_spin_splitting_coefficient_α_eV_Å": 0, "conduction_spin_splitting_meV": 0, "conduction_spin_splitting_coefficient_α_eV_Å": 0}, "structure": {"origin_choice": 2, "cell": {"a": 7.962, "c": 3.805}, "sites": [["Na", "2a", 0.75, 0.25, 0], ["Na", "8j", 0.065, 0.065, 0.2587], ["Cu", "2c", 0.25, 0.25, 0.763], ["O", "8i", 0.25, 0.0176, 0.7627]], "relaxed_in": "r²SCAN", "starting_structure": "a calculated one from the Alexandria database"}, "ground_state": {"method": "r²SCAN", "program": "dft", "energy_above_hull_meV_per_atom": 50, "magnetic_order": "none"}, "notes_on_the_results": {"notes": ["Without the coupling, neither edge is a threefold level that lies clear of the other bands, so no split-off energy is given.", "The remaining notes are on the crystal's structure and ground state.", "Learned potentials relaxed some other structures of this formula and put them higher, and DFT didn't calculate them, so one may still be lower."]}, "run_times": {"this_property": ["r²SCAN+SOC single point with band energies (20 atoms, 72 k-points, with a search for the band edges over many further k-points): 28 s on 16 vCPUs (Intel Xeon)."]}}